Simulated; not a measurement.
{"formula": "Be2SnAs3", "space_group": "Cc", "property": "relaxed structure and formation energy", "method": {"name": "r²SCAN", "program": "dft", "known_error": "On compounds other than oxides and halides in our tests, it missed measured formation enthalpies by 0.06 eV per atom and volumes by 1.6% on average. Its competing phases and elements may have used any of our builds. Put on one zero, their energies agreed within 0.13 meV per atom in nine of ten, but about one magnetic run in fifty ended in another state."}, "notes": ["A learned potential took the relaxation's first steps, and DFT finished it. No distortion of lower symmetry was looked for, except any that an order of spins or orbitals brings, so the crystal may be unstable against one.", "The values with spin–orbit coupling rest on a further run, with no atom moved. All the others leave it out.", "The hull is built from a list of measured and predicted phases of these elements, in the same method. Most of those were relaxed by a learned potential and then loosely by DFT, which in a few left the potential's cell as it was.", "The states at the Fermi level are averaged over about 0.1 eV.", "A label such as Be1 counts that element's sites, in the structure's order.", "Our list of phases has no other structure of this formula, so none was compared.", "r²SCAN puts grey tin, the reference for Sn, about 0.1 eV per atom too far below white tin, the metal (against the real difference in Mehl et al., arXiv:2010.07168). So a metal's formation energy can be about 0.1 eV too high for each Sn atom, as our fit to measured intermetallics also finds, with a wide scatter. That changes its energy above the hull only where elemental Sn is a competing phase."], "structure": {"cell": {"a": 6.701, "b": 11.53, "c": 6.698, "beta": 109.36}, "sites": [["Be", "4a", 0, 0.0821, 0], ["Be", "4a", 0.0108, 0.2438, 0.4987], ["Sn", "4a", 0.0103, 0.4099, 0.0095], ["As", "4a", 0.3543, 0.1036, 0.0982], ["As", "4a", 0.3641, 0.2711, 0.6431], ["As", "4a", 0.4205, 0.4185, 0.1442]], "relaxed_in": "r²SCAN", "before_relaxation": {"source": "a calculated one from the Alexandria database", "space_group": "Cc", "cell": {"a": 6.743, "b": 11.663, "c": 6.715, "beta": 109.51}, "sites": [["Be", "4a", 0, 0.082, 0], ["Be", "4a", 0.0113, 0.2438, 0.4981], ["Sn", "4a", 0.0112, 0.41, 0.0094], ["As", "4a", 0.3532, 0.1047, 0.0932], ["As", "4a", 0.3641, 0.2723, 0.6408], ["As", "4a", 0.4244, 0.4184, 0.1415]]}}, "values": {"formation_energy_eV_per_atom": -0.148, "energy_above_hull_meV_per_atom": 87, "cohesive_energy_eV_per_atom": 3.39, "band_gap_eV": 0.0, "states_at_fermi_level_per_eV_per_atom": 0.33, "unenhanced_sommerfeld_coefficient_mJ_per_K2_per_mol_of_atoms": 0.77, "density_g_per_cm3": 4.92, "volume_Å3_per_atom": 20.34, "magnetic_order": "none", "formation_energy_with_spin_orbit_eV_per_atom": -0.149, "band_gap_with_spin_orbit_eV": 0.0, "states_at_fermi_level_with_spin_orbit_per_eV_per_atom": 0.33, "dimensions_of_bonding": 3, "is_polar": true, "nearest_neighbours_Å": {"Be–As": 2.26, "Sn–As": 2.59}, "neighbours": {"Be1": "4 As (3 at 2.26 and 1 at 2.28 Å) [BeAs₄ tetrahedron, angles 99 to 117°]", "Be2": "4 As (3 at 2.26 and 1 at 2.28 Å) [BeAs₄ tetrahedron, angles 107 to 119°]", "Sn": "4 As at 2.59 to 2.62 Å [SnAs₄ tetrahedron, angles 104 to 113°]", "As1": "2 Be at 2.26 Å (123° apart) and 2 Sn at 2.61 and 2.62 Å", "As2": "3 Be (2 at 2.26 and 1 at 2.28 Å) and 1 Sn at 2.59 Å", "As3": "3 Be (2 at 2.26 and 1 at 2.28 Å) and 1 Sn at 2.60 Å"}, "shortest_distances_of_other_pairs_Å": {"Be–Be": 3.76, "Be–Sn": 3.77, "Sn–Sn": 3.94}, "lowest_mixture_of_other_formulas": [{"formula": "BeSnAs2", "space_group": "I-42d", "share_of_atoms": 0.667, "formation_energy_eV_per_atom": -0.252, "structure_is_from": "the Materials Project"}, {"formula": "Be3As2", "space_group": "P-42_1m", "share_of_atoms": 0.208, "formation_energy_eV_per_atom": -0.183, "structure_is_from": "our own calculations"}, {"formula": "BeAs2", "space_group": "C2/c", "share_of_atoms": 0.125, "formation_energy_eV_per_atom": -0.238, "structure_is_by_analogy": true}], "energy_above_that_mixture_meV_per_atom": 87}, "notes_on_the_results": {"notes": ["Through its 4 As, each Be shares corners with 7 Be (Be–As–Be 112 to 123°) and 5 Sn. Through its 4 As, Sn shares corners with 10 Be and 2 Sn (Sn–As–Sn 98°).", "The formation energy is relative to hcp Be, grey Sn and black As (not its usual form).", "No moments survive from a start with parallel spins."]}, "run_times": {"relaxation_and_ground_state": ["The learned potential PET-MAD, first guess at the structure, which DFT may not use (12 atoms): 8 s on 4 vCPUs (Intel Xeon).", "r²SCAN single point, 2 runs (12 atoms): 10 s (36 k-points, spin-polarised) and 10 s (135 k-points, light settings) on 4 vCPUs (AMD EPYC).", "r²SCAN single point, 2 runs (12 atoms): 11 s (135 k-points, spin-polarised, light settings) and 23 s (448 k-points) on 16 vCPUs (Intel Xeon).", "r²SCAN relaxation (12 atoms, 180 k-points, 5 steps): 20 s on 16 vCPUs (Intel Xeon).", "r²SCAN single point with band energies (12 atoms, 192 k-points, bands at 269 k-points): 40 s on 16 vCPUs (Intel Xeon).", "r²SCAN single point with density of states (12 atoms, 84 k-points, 672-point k-mesh for the density of states): 25 s on 16 vCPUs (Intel Xeon).", "r²SCAN+SOC single point with density of states (12 atoms, 84 k-points, 672-point k-mesh for the density of states): 37 s on 16 vCPUs (AMD EPYC).", "Together these used 43 vCPU-minutes."]}}